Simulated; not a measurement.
{"formula": "In2Ga3P3S3", "space_group": "Pmm2", "property": "lattice thermal conductivity", "of": {"temperature_K": 300}, "method": {"name": "the phonons' Boltzmann equation with three-phonon, four-phonon and isotope scattering, and wave-like tunnelling between branches, on forces from r²SCAN", "program": "The DFT code, phono3py 4.13 and FourPhonon 1.3, with our own scripts for the force constants", "known_error": "In our test of r²SCAN near 300 K on 44 crystals that are bonded in three dimensions, it lay typically 13% above single crystals' measured values and 50% above polycrystals', and one in ten was off by a factor of 2."}, "notes": ["In and Ga are ordered here on sites with like surroundings, over which a real sample may mix them at random. The conductivity is the ordered model's. Scattering by disorder is left out, so the disordered alloy's may be several times lower, above all where it mixes unlike masses.", "The conductivity is a mean over directions, for the perfect lattice as it is at 0 K, whether or not that survives to this temperature.", "The force constants were fitted to the forces in 128 randomly displaced supercells, with Born charges found by perturbation theory with r²SCAN.", "The strongest bonds set the cubic forces' share, which says little of a loosely held atom.", "The carriers' medians are weighted by the heat that each mode carries, and that of the free path needn't be the product of the other two. These medians follow whichever modes still carry the heat, so more scattering can raise them.", "The carriers' speed along a direction is only its part that way, and the figures that name no direction are of the mean.", "Branches are counted from the lowest at each wavevector.", "The phonons' mesh has 825 wavevectors, and a listed mode's share of the heat is that of all its equivalent wavevectors together. The modes nearest Γ also stand for the longer waves that the mesh misses, so their shares, and those of the lowest frequencies, depend on the mesh. The four-phonon rates are sampled at random, so the lifetime and share of a mode that is scattered mostly that way can be far off.", "Tunnelling between branches is in the conductivity, and is left out of the shares of the heat and of the medians.", "The grains' walls are taken to scatter every phonon. The values by axis within one grain include tunnelling.", "An element's sites are numbered in the order in which the structure lists them.", "Wavevectors q are in the reciprocal axes of the conventional cell.", "The remaining notes are on the crystal's structure and ground state.", "The gap in r²SCAN is typically 20 to 30% too narrow, by our tests."], "structure": {"cell": {"a": 3.898, "b": 11.933, "c": 5.485}, "sites": [["In", "2g", 0, 0.3367, 0], ["Ga", "1a", 0, 0, 0.0151], ["Ga", "2h", 0.5, 0.1587, 0.5104], ["P", "1c", 0.5, 0, 0.7684], ["P", "2g", 0, 0.1603, 0.2655], ["S", "1b", 0, 0.5, 0.2535], ["S", "2h", 0.5, 0.3288, 0.7096]], "relaxed_in": "r²SCAN", "starting_structure": "a calculated one, made by putting other elements into a structure from the Materials Project or the Crystallography Open Database and relaxing it with the learned potential PET-OMat"}, "values": {"conductivity_W_per_m_K": 7.2, "conductivity_by_axis_W_per_m_K": {"a": 12, "b": 3.6, "c": 5.8}, "isotopically_pure_conductivity_W_per_m_K": 7.4, "conductivity_in_100_nm_grains_W_per_m_K": 4.5, "conductivity_by_axis_within_one_100_nm_grain_W_per_m_K": {"a": 8.3, "b": 2.0, "c": 3.3}, "frequency_below_which_heat_is_carried_in_100_nm_grains_cm-1": {"50%": 75, "90%": 167}, "percent_of_heat_by_the_lowest_three_branches_in_100_nm_grains": 37, "lattice_thermal_diffusivity_mm2_per_s": 4.5, "isochoric_heat_capacity_MJ_per_m3_K": 1.59, "heat_carriers": {"median_free_path_nm": 44, "median_speed_km_per_s": 2.1, "median_lifetime_ps": 25, "percent_of_heat_capacity_that_carries_half_the_heat": 2.6}, "heat_carriers_along_the_best_direction": {"median_speed_km_per_s": 1.8, "median_lifetime_ps": 20, "percent_of_heat_capacity_that_carries_half_the_heat": 2.5}, "heat_carriers_along_the_worst_direction": {"median_speed_km_per_s": 1.3, "median_lifetime_ps": 32, "percent_of_heat_capacity_that_carries_half_the_heat": 0.45}, "frequency_below_which_heat_is_carried_cm-1": {"50%": 60, "90%": 132}, "percent_of_heat_by_frequency_cm-1": {"0 to 20": 9, "20 to 40": 22, "40 to 60": 19, "60 to 80": 14, "80 to 100": 14, "100 to 120": 9, "120 to 140": 4, "140 to 160": 2, "160 to 180": 2, "180 to 200": 3, "over 200": 3}, "percent_of_heat_by_branch": {"1": 21, "2": 18, "3": 11, "4": 5, "5": 6, "6": 5, "7 to 33": 34}, "modes_that_carry_the_most_heat": [{"branch": 3, "at": "q = (0, 1/5, 0)", "equivalent_wavevectors": 2, "frequency_cm-1": 26, "speed_km_per_s": 4.4, "lifetime_ps": 120, "percent_of_heat": 2.5}, {"branch": 1, "at": "q = (1/15, 1/5, 1/11)", "equivalent_wavevectors": 8, "frequency_cm-1": 21, "speed_km_per_s": 2.3, "lifetime_ps": 120, "percent_of_heat": 2.0}, {"branch": 1, "at": "q = (0, 1/5, 1/11)", "equivalent_wavevectors": 4, "frequency_cm-1": 19, "speed_km_per_s": 2.3, "lifetime_ps": 170, "percent_of_heat": 1.7}, {"branch": 1, "at": "q = (1/15, 1/5, 0)", "equivalent_wavevectors": 4, "frequency_cm-1": 20, "speed_km_per_s": 2.7, "lifetime_ps": 110, "percent_of_heat": 1.5}, {"branch": 2, "at": "q = (0, 0, 1/11)", "equivalent_wavevectors": 2, "frequency_cm-1": 18, "speed_km_per_s": 3.1, "lifetime_ps": 130, "percent_of_heat": 1.3}, {"branch": 1, "at": "q = (0, 0, 1/11)", "equivalent_wavevectors": 2, "frequency_cm-1": 14, "speed_km_per_s": 2.5, "lifetime_ps": 200, "percent_of_heat": 1.2}, {"branch": 1, "at": "q = (1/15, 0, 1/11)", "equivalent_wavevectors": 4, "frequency_cm-1": 17, "speed_km_per_s": 2.4, "lifetime_ps": 120, "percent_of_heat": 1.2}, {"branch": 3, "at": "q = (1/15, 1/5, 0)", "equivalent_wavevectors": 4, "frequency_cm-1": 32, "speed_km_per_s": 4.2, "lifetime_ps": 34, "percent_of_heat": 1.1}], "heat_capacity_weighted_anharmonic_linewidth_percent_of_frequency": 1.4, "cubic_forces_at_classical_thermal_displacements_percent_of_harmonic": 17, "four_phonon_percent_of_heat_carrying_phonons_scattering": 26, "tunnelling_percent_of_conductivity": 1}, "ground_state": {"method": "r²SCAN", "program": "dft", "energy_above_hull_meV_per_atom": 32, "magnetic_order": "none"}, "notes_on_the_results": {"notes": ["The conductivity would be 73% higher without four-phonon scattering, and 4% lower in the relaxation-time approximation. The rise without four-phonon scattering is more than those collisions' share suggests, partly since it rests on modes with little other scattering, which are sampled coarsely.", "Our own correction for the longest sound waves, which phono3py's mesh samples poorly, gives 8% of the conductivity.", "By the fitted force constants, the lowest optical mode at Γ is 32 cm⁻¹, moving the atoms mostly along a, with 93% of its kinetic energy on S (93% on S1); and the lowest mode of the waves that double the cell, at q = (0, 1/2, 0), is 15 cm⁻¹, moving the atoms mostly along a, with 37% of its kinetic energy on Ga (25% on Ga2 and 13% on Ga1), 36% on In and 17% on P (11% on P2). Under 40 cm⁻¹ the fit can be off by tens of cm⁻¹, and can hide a weak instability. A mode can be low because its atoms are heavy, so these shares needn't show which atom is held most loosely.", "A separate calculation of its harmonic spectrum, by frozen waves, found no imaginary mode at its own wavevectors."]}, "run_times": {"this_property": ["Drawing of randomly displaced supercells: 1 s on 4 vCPUs (AMD EPYC).", "r²SCAN single point, 130 runs: from 5 s (33 atoms, 12 k-points) to 22 s (55 atoms, 12 k-points) on 16 vCPUs (AMD EPYC), summing to 23 min.", "r²SCAN single point, 2 runs (33 atoms, 10 k-points): 20 s each on 4 vCPUs (AMD EPYC).", "r²SCAN DFPT permittivity and Born charges with their ground state (11 atoms, 64 k-points, 216-point k-mesh for the density and further k-points of its own for the field's response): 64 s on 16 vCPUs (AMD EPYC).", "phono3py and FourPhonon, phonon Boltzmann transport with three-phonon scattering and randomly sampled four-phonon processes, after a fit of force constants to given forces (11 atoms, 825 three-phonon q-points): 4.0 min on 16 vCPUs (AMD EPYC).", "Together these used 7.5 vCPU-hours."]}}